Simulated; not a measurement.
{"formula": "Ca6MgIn5", "space_group": "Cmmm", "property": "Bader charges", "method": {"name": "r²SCAN, with Bader's analysis of the density", "program": "our DFT code", "known_error": "In our tests on over 100 crystals, our DFT code's and VASP's mean charges of an element differed by 0.01 e in the median, and by about 0.3 e at most, in perchlorates, where our DFT code's match a calculation with all the electrons."}, "notes": ["Sites are numbered by element in the order of the structure's list, and are given only where an element's atoms differ by 0.05 e or more.", "A Bader charge is not an oxidation state: in a salt it's usually smaller, and in an alloy it also counts how the atoms share the space.", "Our own script averages the atoms' charges, and gives any maximum of the density on a bond between two like atoms of a non-metal or metalloid to those atoms.", "Electrons between the atoms, as in an electride, count as an atom's unless the density has a maximum there."], "values": {"mean_charges_e": {"Ca": 1.29, "Mg": -0.09, "In": -1.53}, "charges_of_unlike_sites_e": {"In1": -1.62, "In2": -1.69, "In3": -1.33}, "mean_basin_volumes_Å3": {"Ca": 15.9, "Mg": 27.4, "In": 43.9}}, "structure": {"cell": {"a": 5.466, "b": 16.451, "c": 7.618}, "sites": [["Ca", "4k", 0, 0, 0.2572], ["Ca", "8n", 0, 0.3302, 0.2495], ["Mg", "2b", 0.5, 0, 0], ["In", "2c", 0.5, 0, 0.5], ["In", "4i", 0, 0.1579, 0], ["In", "4j", 0, 0.1659, 0.5]], "relaxed_in": "r²SCAN", "starting_structure": "a calculated one from the Alexandria database"}, "ground_state": {"method": "r²SCAN", "program": "our DFT code", "energy_above_hull_meV_per_atom": 4, "magnetic_order": "none"}, "run_times": {"this_property": ["Our DFT code, r²SCAN single point with Bader charges (12 atoms, 270 k-points): 13 s on 16 vCPUs (AMD EPYC)."]}}